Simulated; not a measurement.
{"formula": "AmICl", "space_group": "Pnma", "property": "orbital make-up of the electronic states", "method": {"name": "r²SCAN+rVV10, with Löwdin's projections of the states", "program": "our DFT code", "known_error": "In our tests on 61 crystals, our DFT code and VASP agreed within 0.05 eV on a centre and 1 point on a share nine times in ten, but another choice of orbitals often changes a share by 10 to 60% of itself, and typically moves a centre by 0.1 eV, or by 0.3 for an early metal's d and 0.7 for a metal's p."}, "notes": ["Our DFT code projects the states on free atoms' orbitals, made orthogonal by Löwdin's method, and our own script averages over energy, so counts and shares are approximate.", "A shell's centre is the mean energy of the middle 80% of its filled states, over all its element's atoms, and its marks are the means around their 10% and 90% points. Its count includes its share of the bonds, so a formally empty shell has one too.", "Energies are from the valence-band top, and states are counted down to −12 eV, or −17 for Am 6d, I 5p and Cl 3p. A shell may have gaps between its marks, so its centre is a mean and needn't be a level. Weight in a distant band can pull a mark far out, and the centre too.", "In reality the 5f states of Am are much changed by spin–orbit coupling and by correlation, which are left out, so their figures are only a rough guide.", "The shares of the highest filled and the lowest empty state are means over any states that are degenerate with them. Those within 0.3 eV can differ, since a flatter band nearby can outweigh that state.", "The rest of the states lies in shells that aren't named, such as most elements' outer s, or in no orbital, as between the atoms. Most metals' empty p shells aren't projected on, so their neighbours' counts and shares take in part of that weight.", "The d shell of Am is wide enough to take in part of the neighbours' states, so its weight in the filled states can be too high.", "These states are calculated without spin–orbit coupling, which would split I 5p.", "The remaining notes are on the crystal's structure and ground state.", "Nearly all the compounds of Am from which the hull is built are copies of like elements' compounds, so a missing competing phase is likelier than usual.", "In our tests against measurement, r²SCAN bound trivalent americium too weakly, by about 0.8 eV for each Am atom, and tetravalent by 0.4. So it can make americium divalent where it really isn't.", "r²SCAN puts the filled 5f levels of americium too high and the empty ones too low, so the real gap may be much wider than r²SCAN's, as it was by 1.5 to 2 eV in our tests of three dioxides.", "The ground state's two gaps alone don't show whether spin–orbit coupling has inverted the bands.", "With spin–orbit coupling a gap in r²SCAN+rVV10 is usually too narrow, unless the bands are inverted, so it needn't be nearer the real one than the gap without.", "r²SCAN+rVV10 can choose the wrong magnetic order, or give one to a crystal that really has none."], "structure": {"cell": {"a": 8.086, "b": 4.625, "c": 9.335}, "sites": [["Am", "4c", 0.2189, 0.25, 0.125], ["I", "4c", 0.4729, 0.25, 0.8319], ["Cl", "4c", 0.3571, 0.25, 0.436]], "relaxed_in": "r²SCAN+rVV10", "starting_structure": "a guess, made by putting other elements into another crystal's structure, with its cell estimated from like compounds, by learned potentials and a fit to DFT's volumes"}, "values": {"filled_shells": {"Am 6d": {"electrons_per_atom": 1.3, "centre_eV": null, "lower_mark_eV": null, "upper_mark_eV": -2.7}, "Am 5f": {"electrons_per_atom": 7.0, "centre_eV": -0.19, "lower_mark_eV": -0.3, "upper_mark_eV": -0.1}, "I 5p": {"electrons_per_atom": 5.2, "centre_eV": -3.99, "lower_mark_eV": -5.7, "upper_mark_eV": -3.1}, "Cl 3p": {"electrons_per_atom": 5.3, "centre_eV": -5.25, "lower_mark_eV": -6.2, "upper_mark_eV": -3.7}}, "shares_within_0.3_eV_of_the_valence_band_top_percent": {"Am 5f": 97, "Am 6d": 1, "I 5p": 1, "Cl 3p": 1}, "shares_within_0.3_eV_of_the_conduction_band_bottom_percent": {"Am 6d": 63, "Am 5f": 11, "I 5p": 2, "Cl 3p": 1, "the rest": 23}, "shares_of_the_highest_filled_state_percent": {"Am 5f": 92, "I 5p": 5, "Cl 3p": 1, "Am 6d": 1}, "shares_of_the_lowest_empty_state_percent": {"Am 6d": 60, "Am 5f": 15, "I 5p": 1, "the rest": 24}, "other_spins_edge_below_the_valence_band_top_eV": 2.64, "other_spins_edge_above_the_conduction_band_bottom_eV": 0.42, "top_and_bottom_have_opposite_spins": false}, "ground_state": {"method": "r²SCAN+rVV10", "program": "our DFT code", "energy_above_hull_meV_per_atom": 0, "magnetic_order": "ferromagnetic"}, "notes_on_the_results": {"notes": ["Part of Am 6d lies far down, among the s bands, which pull its lower mark down to −14.3 eV, and can pull its centre too, which comes out at −5.98 eV, so neither is given as a value."]}, "run_times": {"this_property": ["Our DFT code, r²SCAN+rVV10 single point with density of states (12 atoms, 84 k-points, 504-point k-mesh for the density of states, spin-polarised): 1.9 min on 16 vCPUs (Intel Xeon)."]}}